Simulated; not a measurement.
{"formula": "Ca2PtCu3Ga4", "space_group": "P-4m2", "property": "plasma frequency and Fermi velocity", "method": {"name": "r²SCAN", "program": "The DFT code and BoltzTraP2 26.3.1", "known_error": "In our tests on 28 metals, its plasma frequencies missed the measured ones by 13% in the median and were mostly too high, most of all in the magnets Fe and FeSn, at 1.7 and 2.6 times the measured."}, "notes": ["BoltzTraP2 interpolated the bands from 1887 irreducible k-points. The sums over the Fermi surface are at 300 K, without spin–orbit coupling. The plasma frequency is Drude's, unscreened. All electrons are taken to have one mean free path λ, which isn't calculated. Correlations that make electrons heavier are left out."], "structure": {"cell": {"a": 4.104, "c": 10.473}, "sites": [["Ca", "2g", 0, 0.5, 0.2538], ["Pt", "1a", 0, 0, 0], ["Cu", "1b", 0.5, 0.5, 0], ["Cu", "2g", 0, 0.5, 0.6338], ["Ga", "1c", 0.5, 0.5, 0.5], ["Ga", "1d", 0, 0, 0.5], ["Ga", "2g", 0, 0.5, 0.8658]], "relaxed_in": "r²SCAN", "starting_structure": "a calculated one from the Alexandria database"}, "values": {"plasma_frequency_eV": 5.56, "rms_fermi_velocity_1e5_m_per_s": 7.13, "resistivity_times_mean_free_path_1e-16_ohm_m2": 12.0, "lowest_plasma_frequency_eV": 3.36, "highest_plasma_frequency_eV": 6.38, "resistivity_times_mean_free_path_along_best_axis_1e-16_ohm_m2": 9.16, "resistivity_times_mean_free_path_along_worst_axis_1e-16_ohm_m2": 32.5}, "ground_state": {"method": "r²SCAN", "program": "dft", "energy_above_hull_meV_per_atom": 37, "magnetic_order": "none"}, "notes_on_the_results": {"notes": ["The plasma frequency is 6.38 eV in the ab plane and 3.36 along c, with a root mean square of 5.56. On their own k-mesh, these sums have 0.41 states per eV and atom at the Fermi level.", "The resistivity times λ is 9.16 × 10⁻¹⁶ Ω m² in the ab plane and 32.5 along c, with a harmonic mean of 12.0."]}, "run_times": {"this_property": ["r²SCAN single point with band energies (10 atoms, 256 k-points, bands at 50 k-points): 31 s on 4 vCPUs (AMD EPYC).", "r²SCAN single point with band energies, 9 runs (10 atoms, 256 k-points): from 15 s (bands at 126 k-points) to 36 s (bands at 765 k-points) on 16 vCPUs (AMD EPYC), summing to 4.2 min.", "BoltzTraP2, band interpolation and Boltzmann transport, 5 runs (10 atoms, 8 bands): from 7 s (50 irreducible k-points) to 30 s (1,887 irreducible k-points) on 4 vCPUs (Intel Xeon), summing to 72 s.", "Together these used 74 vCPU-minutes."]}}